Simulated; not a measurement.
{"formula": "NaUO2(BO3)", "space_group": "Pbcm", "property": "refractive index and optical absorption", "method": {"name": "r²SCAN by independent particles, moved to HSE06's gap, without excitons, local fields, phonons or spin–orbit coupling", "program": "dft", "known_error": "In our tests on 54 crystals with direct gaps over 1.2 eV, it missed the refractive index measured below the gap by 3% on average, while Abbe numbers were about a quarter too high, and absorption near the edge was often only half the measured."}, "notes": ["The onsets share the error of HSE06's gap.", "The remaining notes are on the crystal's structure and ground state.", "Where empty 5f levels set the gap, that in r²SCAN can be far narrower than a hybrid functional's, and we haven't tested it against measurement.", "With spin–orbit coupling a gap in r²SCAN is usually too narrow, so it needn't be nearer the real one than the gap without."], "caution": "Some of these results are doubtful; see the notes after them.", "values": {"refractive_index_at_long_wavelengths": 1.83, "electronic_permittivity": 3.33, "refractive_index_at_589_nm": 1.87, "refractive_index_at_589_nm_by_polarisation": {"along a": 1.84, "along b": 1.89, "along c": 1.87}, "birefringence_at_long_wavelengths": 0.044, "birefringence_at_589_nm": 0.05, "abbe_number": 26, "onset_of_direct_absorption_at_1_per_μm_eV": 4.08, "onset_above_band_gap_eV": 0.17, "onset_of_direct_absorption_at_10_per_μm_eV": 4.15, "direct_absorption_at_589_nm_per_μm": 0, "efficiency_of_an_ideal_solar_cell_0.5_μm_thick_by_direct_absorption_percent": 0.0}, "structure": {"cell": {"a": 5.819, "b": 10.651, "c": 6.869}, "sites": [["Na", "4c", 0.1064, 0.25, 0], ["U", "4d", 0.4, 0.5662, 0.25], ["B", "4d", 0.2964, 0.8513, 0.25], ["O", "4d", 0.16, 0.4576, 0.25], ["O", "4d", 0.1773, 0.741, 0.25], ["O", "4d", 0.3525, 0.1724, 0.25], ["O", "8e", 0.3666, 0.5887, 0.5826]], "relaxed_in": "r²SCAN", "starting_structure": "a measured one from the Crystallography Open Database"}, "ground_state": {"method": "r²SCAN", "program": "dft", "energy_above_hull_meV_per_atom": 0, "magnetic_order": "none"}, "notes_on_the_results": {"notes": ["Every transition is moved up by 1.64 eV, which makes the least direct gap 3.92 eV, as in HSE06. That is also its band gap.", "The transition across r²SCAN's least direct gap, at Γ, is forbidden or nearly so: its Kane energy 2|p|²/m is under 0.01 eV. No transition at that point up to 3.0 eV higher has a mean Kane energy of 1 eV.", "Some polarisation reaches 1 per μm at 4.02 eV, and at 4.35 eV all of them do, a spread of 0.33 eV. By axis, it is first reached at 4.35 eV along a, 4.35 eV along b and 4.02 eV along c.", "Up to 11 eV, the mean ε₂, smoothed, has peaks of 2.6 at 5.0 eV, 1.4 at 6.7 eV and 2.2 at 8.8 eV.", "With an empty 5f shell, the real absorption can begin far under HSE06's gap. UO₃'s begins about 1 eV under it (Wei et al., Chem. Sci. 16, 6744, 2025), and uranyl salts absorb from 2.5 eV (Skrodzki et al., Sci. Rep. 8, 11629, 2018), though our HSE06 gives UO₂F₂ a gap of 5.0 eV. If p, d or f levels of uranium form a band edge, spin–orbit coupling mixes them, which can brighten a weak or forbidden transition, though not one that parity forbids, and can shrink the spread between polarisations. r²SCAN misplaces the f levels of uranium, so the transitions from or to them are unreliable.", "Spin–orbit coupling, which is left out, narrows the least direct gap by 0.16 eV, and may move the onsets by as much.", "A uranyl group also absorbs light from about 2.5 eV (Skrodzki et al., 2018, Sci. Rep. 8, 11629), by an excitation within the group, which a band gap leaves out."]}, "run_times": {"this_property": ["HSE06 single point with band energies (32 atoms, 24 k-points, bands at 4 k-points): 3.3 min on 16 vCPUs (AMD EPYC).", "r²SCAN single point with independent-particle optics, 2 runs (32 atoms, 36 k-points): 47 s (1 k-point for the optics, 93 empty bands) and 11 min (141 empty bands) on 4 vCPUs (AMD EPYC).", "Together these used 1.7 vCPU-hours."]}}